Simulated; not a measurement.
{"formula": "Li2HgCl4", "space_group": "P-42m", "property": "band gap", "method": {"name": "HSE06, without phonons or spin–orbit coupling, but for the values that name the coupling", "program": "dft"}, "notes": ["The change that spin–orbit coupling makes to the gap is from HSE06 made self-consistent with it."], "structure": {"cell": {"a": 5.455, "c": 5.597}, "sites": [["Li", "2e", 0.5, 0, 0], ["Hg", "1b", 0.5, 0.5, 0.5], ["Cl", "4n", 0.2351, 0.2351, 0.2381]], "relaxed_in": "r²SCAN+rVV10", "starting_structure": "a calculated one from the Alexandria database"}, "values": {"band_gap_eV": 4.11, "gap_type": "direct", "valence_top_at": "Γ", "conduction_bottom_at": "Γ", "least_direct_gap_eV": 4.11, "band_gap_with_spin_orbit_eV": 4.08, "least_direct_gap_with_spin_orbit_eV": 4.08}, "ground_state": {"method": "r²SCAN+rVV10", "program": "dft", "energy_above_hull_meV_per_atom": 55, "band_gap_eV": 3.19, "band_gap_with_spin_orbit_eV": 3.16, "magnetic_order": "none"}, "notes_on_the_results": {"notes": ["The remaining notes are on the crystal's structure and ground state.", "Another structure of this formula, one built by analogy with a form of Li₂ZnCl₄, in space group Fd-3m, lies 31 meV per atom below the crystal."], "on_the_method": {"known_error": "In our tests on ten ionic halides to which it gave 4 to 6 eV, HSE06 was 1.1 to 2.6 eV narrower than the measured band gap."}}, "run_times": {"this_property": ["HSE06 single point with band energies (7 atoms, 32 k-points, bands at 1 k-point): 7 s on 16 vCPUs (Intel Xeon).", "HSE06 single point (7 atoms, 3×3×3 k-mesh): 7 s on 16 vCPUs (Intel Xeon).", "HSE06+SOC single point (7 atoms, 3×3×3 k-mesh): 13 s on 16 vCPUs (Intel Xeon).", "Together these used 7.2 vCPU-minutes."]}}